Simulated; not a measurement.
{"formula": "CsSbF6", "space_group": "R-3m", "property": "refractive index and optical absorption", "method": {"name": "r²SCAN by independent particles, moved to HSE06's gap, without excitons, local fields, phonons or spin–orbit coupling", "program": "dft", "known_error": "In our tests on 54 crystals with direct gaps over 1.2 eV, it missed the refractive index measured below the gap by 3% on average, while Abbe numbers were about a quarter too high, and absorption near the edge was often only half the measured."}, "notes": ["If p, d or f levels of Sb form a band edge, spin–orbit coupling mixes them, which can brighten a weak or forbidden transition, though not one that parity forbids, and can shrink the spread between polarisations.", "The onsets rest on HSE06's gap, which is too narrow in such halides, and leave out excitons, which lower a real edge and so take back part of that error. In our tests on five, that gap lay from 1.5 eV under the measured edge of absorption to 0.3 above it.", "The remaining notes are on the crystal's structure and ground state.", "The gap of a halide in r²SCAN is typically 25 to 35% too narrow, by our tests."], "values": {"refractive_index_at_long_wavelengths": 1.42, "electronic_permittivity": 2.02, "refractive_index_at_589_nm": 1.43, "refractive_index_at_589_nm_by_polarisation": {"across c": 1.43, "along c": 1.44}, "birefringence_at_long_wavelengths": 0.008, "birefringence_at_589_nm": 0.009, "abbe_number": 89, "onset_of_direct_absorption_at_1_per_μm_eV": 8.31, "onset_above_band_gap_eV": 0.57, "onset_of_direct_absorption_at_10_per_μm_eV": 8.58, "direct_absorption_at_589_nm_per_μm": 0, "efficiency_of_an_ideal_solar_cell_0.5_μm_thick_by_direct_absorption_percent": 0.0}, "measured": ["Measured on CsSbF6 (R-3): refractive index 1.406 (powder, at 589 nm, along c, grain immersion in white light).", "Measured on CsSbF6 (R-3): refractive index 1.4 (powder, at 589 nm, in the basal plane, grain immersion in white light)."], "structure": {"cell": {"a": 8.036, "c": 8.103}, "sites": [["Cs", "3a", 0, 0, 0], ["Sb", "3b", 0, 0, 0.5], ["F", "18h", 0.1102, 0.8898, 0.6375]], "relaxed_in": "r²SCAN", "starting_structure": "a calculated one from the Alexandria database"}, "ground_state": {"method": "r²SCAN", "program": "dft", "energy_above_hull_meV_per_atom": 0, "magnetic_order": "none"}, "notes_on_the_results": {"notes": ["Every transition is moved up by 1.47 eV, which makes the least direct gap 7.74 eV, as in HSE06. That is also its band gap.", "The transition across r²SCAN's least direct gap, at Γ, is forbidden or nearly so: its Kane energy 2|p|²/m is under 0.01 eV. The first transition at that point whose mean Kane energy is 1 eV or more lies 0.59 eV higher.", "Direct absorption that is under 1 per μm, but can still matter in a thick piece, begins at the least direct gap of 7.74 eV.", "Some polarisation reaches 1 per μm at 8.28 eV, and at 8.51 eV all of them do, a spread of 0.23 eV. By axis, it is first reached at 8.28 eV across c and 8.51 eV along c.", "Up to 15 eV, the mean ε₂, smoothed by 0.1 eV, has 5 peaks, of which the lowest in energy and the most prominent are 2.2 at 9.3 eV, 1.6 at 11.8 eV, 2.1 at 13.6 eV and 1.8 at 14.4 eV."]}, "run_times": {"this_property": ["HSE06 single point with band energies (8 atoms, 54 k-points, bands at 2 k-points): 14 s on 16 vCPUs (Intel Xeon).", "r²SCAN single point with independent-particle optics (8 atoms, 128 k-points, 66 bands, k·p interpolation between the k-points): 31 s on 4 vCPUs (Intel Xeon).", "r²SCAN single point with independent-particle optics (8 atoms, 128 k-points, 1 k-point for the optics, 20 empty bands): 9 s on 4 vCPUs (Intel Xeon).", "Together these used 6.4 vCPU-minutes."]}}